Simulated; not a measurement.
{"formula": "InTaO4", "space_group": "P2/c", "property": "band gap's change with temperature", "method": {"name": "the non-adiabatic theory of Allen, Heine and Cardona, with r²SCAN's electrons and harmonic phonons from displaced atoms in a supercell", "program": "VASP 6.6.1, with our DFT code for the Born charges and the electronic permittivity; UPET 0.3.1 for the learned potentials; phonopy 4.13.0 to test the phonons; and our own scripts for the force constants, the longest polar waves and Fröhlich's estimate", "known_error": "In our tests on tetrahedral group IV, III–V and II–VI semiconductors, 12 slopes near 300 K were typically 12% off measurement, mostly too gentle, and 15 zero-point shifts 40% off (most against the values in Miglio et al., arXiv:2011.12765), mostly too large in size, but other crystals may err far more: in LiH the method missed nearly all of the gap's measured fall from 0 to 300 K."}, "notes": ["Each shift, and each change of the cell, is from the static crystal, whose atoms are at rest. A band edge's shift is positive upward in energy. The edges' wave vectors are the ground state's, and a real or warm crystal may order its valleys otherwise. Excitons, spin–orbit coupling and the phonons' anharmonicity are left out.", "The phonons were calculated in one supercell, of 48 atoms and with one wave vector for its electrons, and interpolated to a mesh of 18×14×14, with a correction for longer polar waves.", "A broadening of the levels by 20 meV leaves the polar phonons' part of the slope unsure by about 20%, and usually too steep.", "With Ta, spin–orbit coupling can change an edge and its shift.", "Fröhlich's binding, αħω, is what the field of the polar phonons alone would give a carrier at its band edge, and is only for comparison. Its mass is the square of the mean of √m over directions and over the edge's bands, a polar phonon's energy from the edge.", "A band edge's k is in the reciprocal vectors of the cell that is given.", "The remaining notes are on the crystal's structure and ground state.", "In a wide-gap oxide of Ti, V, Nb, Ta, Mo or W, the gap in r²SCAN is typically 0 to 15% below the measured edge of absorption, by our tests."], "caution": "Some of these results are doubtful; see the notes after them.", "structure": {"cell": {"a": 4.842, "b": 5.799, "c": 5.168, "beta": 91.31}, "sites": [["In", "2e", 0, 0.1771, 0.25], ["Ta", "2f", 0.5, 0.6732, 0.25], ["O", "4g", 0.2404, 0.1202, 0.5993], ["O", "4g", 0.2856, 0.397, 0.0633]], "relaxed_in": "r²SCAN", "starting_structure": "a measured one from the Crystallography Open Database"}, "values": {"slope_at_300_K_meV_per_K": null, "zero_point_shift_meV": null, "shift_at_300_K_meV": null, "change_from_0_to_300_K_meV": null, "band_gap_at_300_K_in_r²SCAN_eV": null, "by_vibrations_at_a_fixed_lattice": {"slope_at_300_K_meV_per_K": -0.67, "zero_point_shift_meV": -469, "shift_at_300_K_meV": -579}, "valence_edge_at_a_fixed_lattice": {"at": "a point near k = (0.33, 0, −0.26)", "slope_at_300_K_meV_per_K": 0.45, "zero_point_shift_meV": 266, "shift_at_300_K_meV": 342}, "conduction_edge_at_a_fixed_lattice": {"at": "a point near k = (0.13, 0, 0.45)", "slope_at_300_K_meV_per_K": -0.22, "zero_point_shift_meV": -202, "shift_at_300_K_meV": -237}, "frohlich_coupling": {"hole": 3.3, "electron": 2.4}, "frohlich_binding_meV": {"hole": 250, "electron": 180}, "frohlich_mass_m_e": {"hole": 2.3, "electron": 1.2}, "mean_electronic_permittivity": 4.5, "mean_static_permittivity": 16.5, "mean_polar_phonon_meV": 75, "mean_phonon_meV": 46, "rms_displacement_along_one_axis_pm": {"O": {"0 K": 5.4, "300 K": 7.8}, "In": {"0 K": 3.2, "300 K": 6.6}, "Ta": {"0 K": 2.7, "300 K": 6.1}}}, "ground_state": {"method": "r²SCAN", "program": "our DFT code", "energy_above_hull_meV_per_atom": 0, "band_gap_eV": 4.26, "band_gap_with_spin_orbit_eV": 4.25, "magnetic_order": "none"}, "notes_on_the_results": {"notes": ["The crystal distorts, or has imaginary modes at rest or under a slight strain, in the learned potential PET-OMAD, which relaxes the structure in place of DFT.", "The thermal expansion is left out, since in the learned potential PET-MAD, which relaxes the structure in place of DFT, the crystal's phonons, averaged over its pulls and pushes, have an imaginary mode of 47i cm⁻¹.", "It may be unstable, or turn so under a slight strain, but a potential can also invent such a mode.", "Without the expansion there are no totals, and the values at a fixed lattice aren't those of a real crystal.", "Halving that mesh moves the shifts at 0 and 300 K by 5 and 7 meV, and the slope by 0.02 meV/K.", "In VASP's runs for the vibrations, the gap between the wave vectors of the ground state's edges is 4.25 eV before any shift."]}, "run_times": {"this_property": ["Our DFT code, r²SCAN single point (12 atoms, 72 k-points): 6 s on 4 vCPUs (AMD EPYC 9R45).", "Our DFT code, r²SCAN DFPT permittivity and Born charges with their ground state (12 atoms, 72 k-points, further k-points of its own for the field's response): 11 s on 16 vCPUs (Intel Xeon).", "The learned potential PET-OMAD, relaxation, and quasi-harmonic phonons in supercells (12-atom unit cell): 2.8 min on 4 vCPUs (AMD EPYC).", "The learned potential PET-MAD, relaxation, and quasi-harmonic phonons in supercells (12-atom unit cell): 3.4 min on 4 vCPUs (AMD EPYC).", "Our DFT code, r²SCAN single point with band energies, 5 runs (12 atoms, 72 k-points): from 7 s (bands at 1 k-point) to 12 s (bands at 14 k-points) on 4 vCPUs (AMD EPYC), summing to 42 s."]}}